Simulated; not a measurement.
{"formula": "LiMg(SO4)F", "space_group": "P-1", "property": "orbital make-up of the electronic states", "method": {"name": "r²SCAN, with Löwdin's projections of the states", "program": "our DFT code", "known_error": "In our tests on 61 crystals, our DFT code and VASP agreed within 0.05 eV on a centre and 1 point on a share nine times in ten, but another choice of orbitals often changes a share by 10 to 60% of itself, and typically moves a centre by 0.1 eV, or by 0.3 for an early metal's d and 0.7 for a metal's p."}, "notes": ["Our DFT code projects the states on free atoms' orbitals, made orthogonal by Löwdin's method, and our own script averages over energy, so counts and shares are approximate.", "A shell's centre is the mean energy of the middle 80% of its filled states, over all its element's atoms, and its marks are the means around their 10% and 90% points. Its count includes its share of the bonds, so a formally empty shell has one too.", "What a shell has below the lowest energy that is counted, as in the 2s bands of N, O and F, is left out, so its count can be short.", "Energies are from the valence-band top, and states are counted down to −12 eV. A shell may have gaps between its marks, so its centre is a mean and needn't be a level. Weight in a distant band can pull a mark far out, and the centre too.", "The shares of the highest filled and the lowest empty state are means over any states that are degenerate with them. Those within 0.3 eV can differ, since a flatter band nearby can outweigh that state.", "The remaining notes are on the crystal's structure and ground state.", "The gap in r²SCAN is typically 20 to 30% too narrow, by our tests."], "caution": "Some of these results are doubtful; see the notes after them.", "values": {"filled_shells": {"S 3p": {"electrons_per_atom": 1.2, "centre_eV": -6.08, "lower_mark_eV": -6.6, "upper_mark_eV": -3.7}, "O 2p": {"electrons_per_atom": 5.0, "centre_eV": -2.74, "lower_mark_eV": -6.7, "upper_mark_eV": -0.3}, "F 2p": {"electrons_per_atom": 5.9, "centre_eV": -2.75, "lower_mark_eV": -3.7, "upper_mark_eV": -1.7}}, "shares_within_0.3_eV_of_the_valence_band_top_percent": {"O 2p": 98, "F 2p": 1, "the rest": 1}, "shares_within_0.3_eV_of_the_conduction_band_bottom_percent": {"O 2p": 4, "the rest": 95}, "shares_of_the_highest_filled_state_percent": {"O 2p": 98, "F 2p": 2, "the rest": 1}, "shares_of_the_lowest_empty_state_percent": {"O 2p": 3, "the rest": 97}}, "structure": {"cell": {"a": 5.154, "b": 5.394, "c": 7.111, "alpha": 106.81, "beta": 107.69, "gamma": 97.52}, "sites": [["Li", "2i", 0.2632, 0.6335, 0.2786], ["Mg", "1a", 0, 0, 0], ["Mg", "1b", 0, 0, 0.5], ["S", "2i", 0.3285, 0.635, 0.749], ["O", "2i", 0.114, 0.6542, 0.8489], ["O", "2i", 0.2697, 0.7658, 0.5891], ["O", "2i", 0.3215, 0.3514, 0.6455], ["O", "2i", 0.3889, 0.2435, 0.0918], ["F", "2i", 0.1088, 0.9165, 0.2555]], "relaxed_in": "r²SCAN", "starting_structure": "a calculated one from the Alexandria database"}, "ground_state": {"method": "r²SCAN", "program": "our DFT code", "energy_above_hull_meV_per_atom": 2, "magnetic_order": "none"}, "notes_on_the_results": {"notes": ["The rest of the states lies in shells that aren't named, such as most elements' outer s, or in no orbital, as between the atoms. At the conduction-band bottom it is so large that the named shells are a poor description. Most metals' empty p shells aren't projected on, so their neighbours' counts and shares take in part of that weight."]}, "run_times": {"this_property": ["Our DFT code, r²SCAN single point with density of states (16 atoms, 120 k-points, 1,188-point k-mesh for the density of states): 49 s on 16 vCPUs (Intel Xeon)."]}}